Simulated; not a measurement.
{"fragment": "AlH3(N(CH3)3)", "formula": "AlC3H12N", "covered_by": "Cu*, 32 in the cell, or 21.9 a nm²", "face": "θ-CuAl₂(001)", "about": "Part of a network of reactions for the thermal atomic layer deposition of CuAl2 on itself. The slab was cut from the crystal at rev-vdW-DF2's lattice (a = 6.044, c = 4.870 Å), and is 7.1 Å thick, with its lowest 55% of atoms held and Al outermost. In rev-vdW-DF2 it had the lowest surface energy of 29 endings of 9 low-index faces that aren't polar, each in its smallest cell, at chemical potentials midway between those of the film's equilibria with its two neighbouring solids. In rev-vdW-DF2's tests of this slab with Cl, CO and an adatom, a finer k-mesh than the energies' moved an energy of adsorption by up to 0.07 eV (5.8%), a wider cell (where the site was the same) by 0.02 eV (1.8%), and more held layers by 0.10 eV (8.0%), where the percentages are of those energies' mean size. The film is taken to be this form of the crystal, though it may grow in another, or be amorphous.", "method": "Plane-wave PAW DFT in our DFT code. rev-vdW-DF2 made the structures and vibrations, from starts that learned potentials proposed, and r²SCAN+rVV10, optB88-vdW and RPBE are single points on those structures. optB88-vdW is close kin to rev-vdW-DF2, so their agreement shows little. RPBE has no dispersion, so it binds large fragments too weakly, to the slab and to each other. A star marks what is adsorbed. Energies are electronic, with no zero-point energy unless they say so. PET-MAD ran with D3 dispersion. The slab is Al64Cu24, with its lowest 48 atoms held, in a cell of 1.46 nm² by 30 Å, with a dipole correction. Its k-mesh is 3×3 for structures and 3×3 for energies, which are extrapolated from a Gaussian smearing of 0.2 eV. Each energy had a search for lower electronic states. rev-vdW-DF2's also tested for a magnet, and the other methods have spin only where it found one. In a bond or a structure the slab's atoms are marked (s) and the layer's (l), and z is from the slab's highest atom under the layer alone. Atoms count as bonded within 1.22 times the sum of their covalent radii plus 0.1 Å, and hollows of different stacking aren't told apart. Wavenumbers are with the slab held still, so by the reduced mass the stretch of a bond to one of its atoms is too low, by up to about half where that atom is much the lighter. The layer is held still too, so the stretch of a heavy atom's bond to one of its light atoms can be several times too low. The layer serves as the surface. Its atoms stay near their places in the lowest arrangement found in which all touch the slab, and none of the slab's moves by over about 1.8 Å. Each energy is taken against that layer alone. Whatever the equation names is added to the whole layer. Whether such a layer would form, or last at a process's temperature, isn't tested here.", "the_layer_alone_in_rev-vdW-DF2": {"copies_by_their_bonds": {"Cu to 2 Al": 9, "Cu to 4 Al and 1 Cu": 8, "Cu to 1 Al": 6, "Cu to 3 Al": 5, "Cu to 7 Al and 1 Cu": 2, "Cu to 6 Al and 1 Cu": 1, "Cu to 6 Al and 2 Cu": 1}, "contacts_of_bonding_length_between_copies": {"Cu–Cu": 73}, "it_rebuilds_the_face": "It moves atoms of the slab by up to about 1.6 Å."}, "known_errors": ["Against 9 binding energies of H, O and small molecules on Ru, Rh and Ir, derived from measurements, the mean absolute error was 0.33 eV (29% of the mean size) in rev-vdW-DF2, 0.49 (43%) in r²SCAN+rVV10, 0.33 (29%) in optB88-vdW and 0.29 (25%) in RPBE. In rev-vdW-DF2, all of them were too strong. RPBE's error is mostly that of NH₃ and two alkanes, which it binds too weakly or not at all. In rev-vdW-DF2, 7 differences between them of over 0.2 eV (0.61 on average) were 25% off, and 100% had the right sign. So rev-vdW-DF2 missed our pass mark (0.2 eV and 25%, with differences under 50% off and 85% right in sign). Trends between faces are barely tested. No measured case had a halogen, a precursor or a large ligand, or was on Mo or a compound.", "In all 26 whole reactions that were checked against tabulated enthalpies (of metal halides, carbonyls and RuO₄), all four methods put the way from the gaseous precursor to the film too far uphill, by a mean 1.6 to 1.9 eV a molecule (47% to 57% of the mean size). Their spread doesn't show this error, and how it's shared among the steps is unknown.", "That check is of clean faces. Among spectators only two values were checked, water's binding among O on Ru and CO's barrier to burning among O on Rh (with 0.44 of a layer, against the measured 0.5), and the mean absolute error was 0.18 eV (20% of the mean size) in rev-vdW-DF2, 0.33 (37%) in r²SCAN+rVV10, 0.18 (21%) in optB88-vdW and 0.27 (30%) in RPBE. These are too few for a pass.", "A lower arrangement may exist. A fragment that is no step's reactant has seldom had such a start.", "Of 161 random states and tops on covered faces, a search twice as long from another seed found one lower by over 0.1 eV for 29 (18%), by 1.12 eV at most, and only a higher one for 25. It found one for 1 of the 2 that had none.", "In 14 random cases with no spin in the narrower cells, VASP's r²SCAN+rVV10 gave the saddles' heights over their two ends within 0.008 eV of this program's on average (1.0% of their mean size), and 0.04 eV at worst."], "search": "The learned potential PET-MAD relaxed 112 starts, and then 96 changes to the lowest. The starts brought the free molecule down onto the layer, and as that could bond its centre to the surface, 72 more were docked. Another learned potential relaxed the lowest again, with more starts. DFT relaxed 5 of the proposed structures.", "reaction": "AlH3(N(CH3)3)(g) → AlH3(N(CH3)3)*", "its_energy_eV": {"covered": {"rev-vdW-DF2": -2.54, "r²SCAN+rVV10": -3.08, "optB88-vdW": -2.43, "RPBE": -1.55, "range": "1.53 eV, 64% of their mean size (0.65 eV without RPBE)", "signs": "agree"}, "clean": {"rev-vdW-DF2": -1.75, "r²SCAN+rVV10": -2.0, "optB88-vdW": -1.72, "RPBE": -1.04}}, "rise_from_the_clean_face_eV": {"rev-vdW-DF2": -0.79, "r²SCAN+rVV10": -1.08, "optB88-vdW": -0.71, "RPBE": -0.51, "range": "0.57 eV, 74% of their mean size (0.37 eV without RPBE)", "signs": "agree"}, "in_rev-vdW-DF2": {"bonded": "Al to 5 Cu; H to 1 Cu (×2); H to 2 Cu", "bonded_on_the_clean_face": "Al to 4 Al and 1 Cu; H to 1 Al (×3)", "bonds_to_the_slab_Å": {"Al1–Cu(l)": [2.46, 2.5, 2.59, 2.67, 2.79], "H15–Cu(l)": [1.62], "H16–Cu(l)": [1.63], "H17–Cu(l)": [1.7, 1.79]}, "own_bonds_Å": {"Al1–N6": 2.08, "C2–N6": 1.49, "N6–C7": 1.49, "N6–C11": 1.49, "Al1–H15": 1.76, "Al1–H16": 1.75, "Al1–H17": 1.93}, "bader_charge_e": 0.34, "bader_charges_e": {"Al1": 2.03, "C2": 0.28, "N6": -1.12, "C7": 0.27, "C11": 0.28}, "work_function_eV": {"the_layer_alone": 4.65, "with_it": 3.45}, "wavenumbers_cm-1": "54 59 67 125 155 159 239 262 271 292 301 330 386 414 420 493 503 687 780 801 977 978 1033 1078 1081 1099 1139 1213 1219 1223 1231 1385 1389 1396 1423 1427 1429 1436 1450 1452 1463 1477 2915 2930 2936 2992 3015 3017 3022 3048 3049", "structure_Å": "Al1 0.00 0.00 3.64; C2 -0.56 -0.64 6.43; H3 -1.25 -1.40 6.03; H4 0.46 -1.06 6.44; H5 -0.86 -0.37 7.45; N6 -0.58 0.56 5.56; C7 -1.96 1.11 5.52; H8 -2.28 1.38 6.54; H9 -1.97 2.01 4.88; H10 -2.64 0.36 5.09; C11 0.35 1.57 6.12; H12 0.06 1.81 7.16; H13 0.32 2.48 5.51; H14 1.38 1.17 6.10; H15 -1.14 -1.34 3.80; H16 1.47 -0.71 4.27; H17 0.31 1.89 3.38; Cu(l) 1.66 1.73 2.22; Cu(l) 0.05 0.23 1.06; Cu(l) -1.38 -1.52 2.21; Cu(l) 2.08 -0.99 2.79; Cu(l) -1.00 2.09 2.32"}, "doubts": ["Some of these results are doubtful; see the notes after them."], "notes_on_the_results": {"doubts": ["AlH3(N(CH3)3)* moves distant atoms of the slab or the layer by up to 1.3 Å, so its energy may include a change of the face itself.", "In rev-vdW-DF2 1 of 5 starts of AlH3(N(CH3)3)* didn't stay as they were. The lowest of those moved an atom of the surface by 2.0 Å, 0.20 eV below the given state, which may be short-lived.", "On PET-MAD 47 of 112 starts of AlH3(N(CH3)3)* broke up, so it may split as it lands. Its state is only the lowest that stayed whole.", "The layer itself may not last. In rev-vdW-DF2 a structure of it in which one of the slab's atoms left its site lay 0.98 eV lower, and was set aside."]}, "run_times": ["a search for a fragment's layers with the learned potential PET-MAD (123 atoms): 3,510 s on 16 vCPUs (AMD EPYC).", "anneals by molecular dynamics, and relaxations with a learned potential, and not DFT (120 atoms): 101 s on one shared H100.", "relaxations with a learned potential, and not DFT, 2 runs (120 to 137 atoms): 2 to 49 s each on one shared H100.", "rev-vdW-DF2 relaxation of a slab in our DFT code, 9 runs (120 to 137 atoms): 137 to 2,276 s each on 32 vCPUs (AMD EPYC, Intel Xeon).", "rev-vdW-DF2 single point on a slab in our DFT code, with a search for lower electronic states, 7 runs (120 to 137 atoms): 66 to 1,226 s each on 16 vCPUs (AMD EPYC, Intel Xeon).", "a search for a fragment's poses with the learned potential PET-MAD (137 atoms): 2,884 s on 16 vCPUs (Intel Xeon).", "r²SCAN+rVV10 single point on a slab in our DFT code, with a search for lower electronic states, 3 runs (120 to 137 atoms): 295 to 1,014 s each on 16 vCPUs (AMD EPYC, Intel Xeon).", "optB88-vdW single point on a slab in our DFT code, with a search for lower electronic states, 3 runs (120 to 137 atoms): 83 to 227 s each on 16 vCPUs (AMD EPYC, Intel Xeon).", "RPBE single point on a slab in our DFT code, with a search for lower electronic states, 3 runs (120 to 137 atoms): 66 to 126 s each on 16 vCPUs (AMD EPYC).", "rev-vdW-DF2 force constants of an adsorbate by finite differences in our DFT code, 3 runs (137 atoms): 1,703 to 2,380 s each on 16 vCPUs (AMD EPYC, Intel Xeon).", "rev-vdW-DF2 relaxation of a slab in our DFT code (120 atoms): 311 s on 16 vCPUs (Intel Xeon)."]}